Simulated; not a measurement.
{"subject": "A step of wet etching: the Si–Si bond of Si(OH)₃–Si(SiH₃)₃, attacked in water by H₂O₂, as an oxidant, with 3 further water molecules", "context": "The cluster is a free molecule that stands for one site of silicon, with no lattice to hold it. The etchant is met in peroxide baths. Clusters and etchants are crossed systematically, so this needn't be a workable etch, and one step's rate isn't a film's etch rate.", "cluster_smiles": "O[Si:1](O)(O)[Si:2]([SiH3])([SiH3])[SiH3]", "etchant_smiles": "[OH:3][OH:4]", "numbered_atoms": "1 is the centre, 2 leaves it, and 3 or an atom like it attacks, and parts from 4. Protons on N, O, S and halogens are free to move, so the names are of the starting forms.", "total_charge": 0, "method": {"search": "A learned potential (OrbMol-v2), with a correction for the solvent that we fitted to DFT, searched at random for the complexes, intermediates and saddles, with protons passing directly or by way of the other molecules. It kept only paths on which the named etchant breaks the named bond, though a water may bind the centre too, and which leave the cluster's other bonds whole. So an attack by another of the molecules, on another bond or on a capping group may be faster. Most of that search ran on a quicker network that we taught to copy the potential, which then refined the lowest. All structures are closed shells, so no path by way of radicals, or of the solid's own electrons and holes, was searched.", "structures_and_vibrations": "B3LYP-D4 in PySCF, in a C-PCM continuum of water with SMD's radii (but at least 2 Å for metals), then converged the lowest candidates, followed each saddle downhill to both its ends by relaxations in short steps, and gave the vibrations, by differences of its forces. Its basis is def2-SVP on H to F, and def2-TZVP on heavier atoms without the main groups' f functions, with diffuse functions on N, chalcogens and halogens. Every structure, vibration and energy here is from DFT or beyond. ", "energies": "Final energies are single points by PySCF, in the def2-TZVPD basis with density fitting, in SMD's continuum of water at 25 °C, with SMD18's radii for Br and I and at least 2 Å for each metal. Elements past Kr have def2's scalar-relativistic core potentials, and there is no other relativity, no spin–orbit coupling and no counterpoise correction. The second continuum is C-PCM, with 1.2 times the van der Waals radii (1.32 Å for H, and at least 2.4 Å for metals) and no surface tensions. The values in a vacuum are on the same structures. There most ions with two or more negative charges don't bind their last electrons, which only the basis holds in. CCSD(T) is a composite estimate of its basis limit in a vacuum, with ωB97M-V's solvation energy added: Hartree–Fock in quadruple zeta, MP2's correlation extrapolated from triple and quadruple zeta (both by PySCF), and Psi4's DLPNO-CCSD(T) less its local MP2 in triple zeta, with its normal cut-offs, but for a tight one on pairs and looser ones on triples. The bases are jun-cc-pV(n+d)Z for H, B to F and Al to Cl, cc-pwCVnZ for the d block, and aug-cc-pwCVnZ less its highest diffuse shell for the heavier p block, with core potentials from Cu on. The d block's outer cores and the heavier p block's d shells are correlated, and other cores are frozen. On 14 small reactions of ours, the local approximation was 0.014 eV (0.6% of their mean size) from canonical CCSD(T) on average, and at most 0.04 eV (3%), and bound every complex a little too weakly.", "charges_and_bond_orders": "Charges, Wiberg's bond orders (both in intrinsic atomic orbitals) and frontier levels are ωB97M-V's in SMD. Atoms are numbered by their lines in that point's own structure, and angles are in degrees.", "free_energies": "A free energy adds to each method's energy the zero-point and thermal terms of a rigid rotor and harmonic oscillator, with Grimme's free-rotor entropy for soft modes, at 1 mol/L. Each state is the lowest arrangement that was found for it, with no symmetry number or entropy of conformers, so values are for one bond. Changes of conformer and of hydrogen bonds, the moves of protons away from an intermediate's centre or within the reactants' and products' complexes, and a metal's uptake of water are all taken to be fast.", "barriers_and_rates": "The barrier is the largest rise in free energy along the path, from the separate reactants, their complex, or any intermediate that is reached before that rise's top. B3LYP-D4, with estimated thermal terms, judges which minima off the path are so reached. But where such a minimum seemed deep enough to raise the barrier, and its way in lay within about 30 kJ/mol of that top, ωB97M-V at 25 °C settles it for all methods. Every method's barrier is along the path that is lowest by ωB97M-V, which needn't be its own lowest. Rates are Eyring's, with no tunnelling or recrossing. The continuum is that of pure water at 25 °C at every temperature, which is a rough stand-in for a hot or concentrated bath, and its own entropy is counted in the energy. Bringing molecules together costs a gas's entropy here, so a barrier from the separate reactants probably grows too fast with temperature, by roughly 15 kJ/mol in 100 K, and these rates give no reliable activation energy."}, "known_errors": "These calculations missed their check against measurements, in every method. On 31 measured rates of molecules in water, ωB97M-V's barriers are 13 kJ/mol (17%) off on average, which is over a hundredfold in rate. It orders 49 of 53 clearly different pairs of molecules' rates rightly, but its differences are about as far off as the measured ones are large. Against 19 etch rates of Si, Ge and their compounds, each taken as one site's barrier, it's 27 kJ/mol (30%) off, and orders only 16 of 21 clear pairs rightly, so it doesn't predict selectivities. Its 22 activation energies are 30 kJ/mol (51%) too low on average. No molecule tested an oxidation, fluoride's attack on Si, or any bond of Si or Ge but Si–O, and nothing tested HfO₂, ZrO₂, a low-k film or any III–V compound but AlN. For Si–Si and Si–H bonds, ωB97M-V's barriers are 4 kJ/mol (5%) off on average against five etch rates of silicon, in baths with no oxidant. In our oxidations by peroxides, ωB97M-V is on average 14 kJ/mol (about 12% of the barrier) above CCSD(T) at 100 highest saddles whose O–O is over 1.7 Å, by up to 49, but on average level with it at 292 shorter ones. So a barrier with a long O–O is probably too high, and its choice between two mechanisms with unlike O–O lengths is unreliable. The products' complex is the lowest oxidised form that was found, which may lie further steps beyond the last saddle. In our own tests, three new searches in place of the one, with an earlier and less thorough way of following them up, moved 102 barriers by 4 kJ/mol (6%) on average, 13 of them by over 10, and by at most 26. Converging and vibrating the structures again in a triple-zeta basis on every atom moved 21 smaller cases' barriers by 1.2 kJ/mol (1.4%) on average, and by at most 4. The forces leave out the grid's response. Adding it, on a finer grid, moved 34 structures' free energies by 0.3 kJ/mol on average (0.4% of a typical barrier), and by at most 3.", "separate_reactants": {"about": "The zero of every level is the cluster alone at 1 mol/L, and the etchant together with its waters at 1 mol/L, each in the continuum.", "cluster": {"centre": "Si2", "centre's_charge": 1.59, "centre's_neighbours": [{"atoms": "Si2–Si5", "group": "Si(Si)(Si)(Si), which leaves", "length_ang": 2.333, "bond_order": 0.87, "charge": -0.3}, {"atoms": "Si2–O1", "group": "OH", "length_ang": 1.648, "bond_order": 0.77, "charge": -0.91, "hydrogen_bonds_accepted": 0, "angle_from_the_leaving_atom": 106}, {"atoms": "Si2–O3", "group": "OH", "length_ang": 1.649, "bond_order": 0.75, "charge": -0.91, "hydrogen_bonds_accepted": 0, "angle_from_the_leaving_atom": 113}, {"atoms": "Si2–O4", "group": "OH", "length_ang": 1.648, "bond_order": 0.74, "charge": -0.91, "hydrogen_bonds_accepted": 0, "angle_from_the_leaving_atom": 114}], "highest_filled_eV": -9.661, "lowest_empty_eV": 0.694, "imaginary_modes_counted_as_real_per_cm": ["22i"]}, "etchant_with_its_waters": {"molecules": "H₂O₂ + 3 H₂O", "highest_filled_eV": -10.452}}, "mechanism": "oxidation in several steps", "lowest_path_found": [{"point": "the reactants' complex", "molecules": "Si₅H₁₂O₃ + H₂O₂ + 3 H₂O", "free_energy_at_25_C_kJ_per_mol": {"ωB97M-V": 16.8, "PBE0-D3(BJ)": 11.9, "r²SCAN-D4": 12.2, "LC-ωPBE-D3(BJ)": 17.8, "ωB97M-V in C-PCM": 20.4}, "energy_without_thermal_terms_by_ωB97M-V_kJ_per_mol": -48.1, "centre": "Si2", "centre's_charge": 1.59, "centre's_neighbours": [{"atoms": "Si2–Si5", "group": "Si(Si)(Si)(Si), which leaves", "length_ang": 2.337, "bond_order": 0.87, "charge": -0.3}, {"atoms": "Si2–O1", "group": "OH", "length_ang": 1.641, "bond_order": 0.76, "charge": -0.93, "hydrogen_bonds_accepted": 0, "angle_from_the_leaving_atom": 113}, {"atoms": "Si2–O3", "group": "OH", "length_ang": 1.649, "bond_order": 0.76, "charge": -0.91, "hydrogen_bonds_accepted": 0, "angle_from_the_leaving_atom": 106}, {"atoms": "Si2–O4", "group": "OH", "length_ang": 1.647, "bond_order": 0.74, "charge": -0.9, "hydrogen_bonds_accepted": 1, "angle_from_the_leaving_atom": 113}], "imaginary_modes_counted_as_real_per_cm": ["24i"]}, {"point": "saddle 1", "what": "Between the two ends of its descents, Si2–O9 forms and H26 moves from O9 to O13.", "unstable_mode_per_cm": "304i", "that_mode_mostly_changes": ["O9–H26", "O13–H26"], "free_energy_at_25_C_kJ_per_mol": {"ωB97M-V": 72.6, "PBE0-D3(BJ)": 71.5, "r²SCAN-D4": 59.4, "LC-ωPBE-D3(BJ)": 75.1, "ωB97M-V in C-PCM": 73.3}, "energy_without_thermal_terms_by_ωB97M-V_kJ_per_mol": 6.3, "note": "By ωB97M-V, with the thermal terms, it lies under a neighbouring minimum, and so is no barrier from that side.", "centre": "Si2", "centre's_charge": 1.55, "centre's_neighbours": [{"atoms": "Si2–Si5", "group": "Si(Si)(Si)(Si), which leaves", "length_ang": 2.356, "bond_order": 0.83, "charge": -0.27}, {"atoms": "Si2–O1", "group": "OH", "length_ang": 1.682, "bond_order": 0.69, "charge": -0.87, "hydrogen_bonds_accepted": 1, "angle_from_the_leaving_atom": 120}, {"atoms": "Si2–O3", "group": "OH", "length_ang": 1.7, "bond_order": 0.67, "charge": -0.86, "hydrogen_bonds_accepted": 1, "angle_from_the_leaving_atom": 119}, {"atoms": "Si2–O4", "group": "OH", "length_ang": 1.729, "bond_order": 0.62, "charge": -0.94, "hydrogen_bonds_accepted": 0, "angle_from_the_leaving_atom": 98}, {"atoms": "Si2–O9", "group": "O(O)", "length_ang": 1.973, "bond_order": 0.37, "charge": -0.45, "hydrogen_bonds_accepted": 1, "angle_from_the_leaving_atom": 88}], "other_changing_bonds": [{"atoms": "O9–H26", "length_ang": 1.273, "bond_order": 0.36}, {"atoms": "O13–H26", "length_ang": 1.153, "bond_order": 0.48}]}, {"point": "intermediate 1", "what": "an adduct", "molecules": "Si₅H₁₃O₅⁻ + H₃O⁺ + 2 H₂O", "free_energy_at_25_C_kJ_per_mol": {"ωB97M-V": 78.1, "PBE0-D3(BJ)": 78.1, "r²SCAN-D4": 66.4, "LC-ωPBE-D3(BJ)": 82.0, "ωB97M-V in C-PCM": 79.6}, "energy_without_thermal_terms_by_ωB97M-V_kJ_per_mol": 6.3, "centre": "Si2", "centre's_charge": 1.54, "centre's_neighbours": [{"atoms": "Si2–Si5", "group": "Si(Si)(Si)(Si), which leaves", "length_ang": 2.355, "bond_order": 0.83, "charge": -0.26}, {"atoms": "Si2–O1", "group": "OH", "length_ang": 1.693, "bond_order": 0.68, "charge": -0.87, "hydrogen_bonds_accepted": 1, "angle_from_the_leaving_atom": 121}, {"atoms": "Si2–O3", "group": "OH", "length_ang": 1.707, "bond_order": 0.66, "charge": -0.86, "hydrogen_bonds_accepted": 1, "angle_from_the_leaving_atom": 121}, {"atoms": "Si2–O4", "group": "OH", "length_ang": 1.735, "bond_order": 0.63, "charge": -0.94, "hydrogen_bonds_accepted": 0, "angle_from_the_leaving_atom": 91}, {"atoms": "Si2–O9", "group": "O(O)", "length_ang": 1.917, "bond_order": 0.4, "charge": -0.48, "hydrogen_bonds_accepted": 1, "angle_from_the_leaving_atom": 89}]}, {"point": "saddle 2", "what": "Between the two ends of its descents, Si5–O10 forms, Si2–Si5 breaks, O9–O10 breaks, H28 moves from O11 to O9 and H29 moves from O12 to O11.", "unstable_mode_per_cm": "416i", "that_mode_mostly_changes": ["O9–O10", "Si5–O10"], "free_energy_at_25_C_kJ_per_mol": {"ωB97M-V": 93.2, "PBE0-D3(BJ)": 80.4, "r²SCAN-D4": 49.0, "LC-ωPBE-D3(BJ)": 114.2, "ωB97M-V in C-PCM": 100.1}, "energy_without_thermal_terms_by_ωB97M-V_kJ_per_mol": 28.4, "centre": "Si2", "centre's_charge": 1.66, "centre's_neighbours": [{"atoms": "Si2–Si5", "group": "Si(Si)(Si)(Si), which leaves", "length_ang": 2.463, "bond_order": 0.61, "charge": -0.22}, {"atoms": "Si2–O1", "group": "OH", "length_ang": 1.705, "bond_order": 0.62, "charge": -0.85, "hydrogen_bonds_accepted": 1, "angle_from_the_leaving_atom": 112}, {"atoms": "Si2–O3", "group": "OH", "length_ang": 1.683, "bond_order": 0.7, "charge": -0.93, "hydrogen_bonds_accepted": 0, "angle_from_the_leaving_atom": 137}, {"atoms": "Si2–O4", "group": "OH", "length_ang": 1.708, "bond_order": 0.64, "charge": -0.94, "hydrogen_bonds_accepted": 0, "angle_from_the_leaving_atom": 88}, {"atoms": "Si2–O10", "group": "O(O)", "length_ang": 1.736, "bond_order": 0.6, "charge": -0.58, "hydrogen_bonds_accepted": 0, "angle_from_the_leaving_atom": 70}], "other_changing_bonds": [{"atoms": "Si5–O10", "length_ang": 2.485, "bond_order": 0.17}, {"atoms": "O9–O10", "length_ang": 1.637, "bond_order": 0.78}, {"atoms": "O11–H29", "length_ang": 1.507, "bond_order": 0.2}, {"atoms": "O12–H29", "length_ang": 1.037, "bond_order": 0.63}]}, {"point": "the products' complex", "molecules": "Si₅H₁₂O₄ + 4 H₂O", "free_energy_at_25_C_kJ_per_mol": {"ωB97M-V": -501.4, "PBE0-D3(BJ)": -482.3, "r²SCAN-D4": -495.0, "LC-ωPBE-D3(BJ)": -490.6, "ωB97M-V in C-PCM": -500.3}, "energy_without_thermal_terms_by_ωB97M-V_kJ_per_mol": -566.6, "centre": "Si2", "centre's_charge": 1.93, "centre's_neighbours": [{"atoms": "Si2–Si5", "group": "Si(O)(Si)(Si)(Si), which leaves", "length_ang": 3.167, "bond_order": 0, "charge": 0.51}, {"atoms": "Si2–O1", "group": "OH", "length_ang": 1.631, "bond_order": 0.77, "charge": -0.93, "hydrogen_bonds_accepted": 0}, {"atoms": "Si2–O3", "group": "OH", "length_ang": 1.644, "bond_order": 0.72, "charge": -0.91, "hydrogen_bonds_accepted": 1}, {"atoms": "Si2–O4", "group": "OH", "length_ang": 1.623, "bond_order": 0.78, "charge": -0.94, "hydrogen_bonds_accepted": 0}, {"atoms": "Si2–O10", "group": "O(Si)", "length_ang": 1.631, "bond_order": 0.71, "charge": -1.0, "hydrogen_bonds_accepted": 0}], "imaginary_modes_counted_as_real_per_cm": ["19i"]}], "barrier": {"at_25_C_kJ_per_mol": {"ωB97M-V": 93.2, "PBE0-D3(BJ)": 80.4, "r²SCAN-D4": 66.4, "LC-ωPBE-D3(BJ)": 114.2, "ωB97M-V in C-PCM": 100.1}, "range_over_the_methods_kJ_per_mol": 47.8, "that_range_as_percent_of_ωB97M-V's_barrier": 51, "by_ωB97M-V_it_runs": "from the separate reactants to saddle 2", "its_parts_by_ωB97M-V_kJ_per_mol": {"energy_in_a_vacuum": -16.3, "the_continuum": 44.7, "zero_point_energy": 4.4, "thermal_enthalpy": -4.5, "minus_T_times_entropy": 64.9}, "the_same_rise_by_the_structures'_B3LYP-D4_kJ_per_mol": 86.1}, "rates": [{"celsius": 25, "barrier_by_ωB97M-V_kJ_per_mol": 93.2, "log10_of_the_rate_per_second_with_1_mol_per_L_of_etchant": {"ωB97M-V": -3.5, "PBE0-D3(BJ)": -1.3, "r²SCAN-D4": 1.2, "LC-ωPBE-D3(BJ)": -7.2, "ωB97M-V in C-PCM": -4.7}, "log10_of_the_dilute_rate_constant_from_the_separate_reactants_by_ωB97M-V_L_per_mol_s": -3.5}, {"celsius": 80, "barrier_by_ωB97M-V_kJ_per_mol": 105.4, "log10_of_the_rate_per_second_with_1_mol_per_L_of_etchant": {"ωB97M-V": -2.7, "PBE0-D3(BJ)": -0.8, "r²SCAN-D4": 1.2, "LC-ωPBE-D3(BJ)": -5.8, "ωB97M-V in C-PCM": -3.7}}], "another_path": {"mechanism": "oxidation in several steps", "points": ["the reactants' complex", "saddle 1", "intermediate 1", {"point": "saddle 3", "what": "Between the two ends of its descents, H31 moves from O12 to O3.", "unstable_mode_per_cm": "136i", "that_mode_mostly_changes": ["O3–H31", "O12–H31"], "free_energy_at_25_C_kJ_per_mol": {"ωB97M-V": 81.1, "PBE0-D3(BJ)": 79.2, "r²SCAN-D4": 63.2, "LC-ωPBE-D3(BJ)": 85.3, "ωB97M-V in C-PCM": 95.5}, "energy_without_thermal_terms_by_ωB97M-V_kJ_per_mol": 22.1, "centre": "Si2", "centre's_charge": 1.58, "centre's_neighbours": [{"atoms": "Si2–Si5", "group": "Si(Si)(Si)(Si), which leaves", "length_ang": 2.382, "bond_order": 0.78, "charge": -0.29}, {"atoms": "Si2–O1", "group": "OH", "length_ang": 1.678, "bond_order": 0.71, "charge": -0.91, "hydrogen_bonds_accepted": 0, "angle_from_the_leaving_atom": 123}, {"atoms": "Si2–O3", "group": "OH", "length_ang": 1.725, "bond_order": 0.61, "charge": -0.81, "hydrogen_bonds_accepted": 1, "angle_from_the_leaving_atom": 120}, {"atoms": "Si2–O4", "group": "OH", "length_ang": 1.747, "bond_order": 0.59, "charge": -0.95, "hydrogen_bonds_accepted": 0, "angle_from_the_leaving_atom": 93}, {"atoms": "Si2–O10", "group": "O(O)", "length_ang": 1.82, "bond_order": 0.5, "charge": -0.54, "hydrogen_bonds_accepted": 1, "angle_from_the_leaving_atom": 83}], "other_changing_bonds": [{"atoms": "O3–H31", "length_ang": 1.309, "bond_order": 0.33}, {"atoms": "O12–H31", "length_ang": 1.125, "bond_order": 0.51}]}, {"point": "intermediate 2", "what": "an adduct", "molecules": "Si₅H₁₄O₅ + 3 H₂O", "free_energy_at_25_C_kJ_per_mol": {"ωB97M-V": 54.5, "PBE0-D3(BJ)": 58.7, "r²SCAN-D4": 49.4, "LC-ωPBE-D3(BJ)": 61.2, "ωB97M-V in C-PCM": 56.7}, "energy_without_thermal_terms_by_ωB97M-V_kJ_per_mol": -16.4, "centre": "Si2", "centre's_charge": 1.54, "centre's_neighbours": [{"atoms": "Si2–Si5", "group": "Si(Si)(Si)(Si), which leaves", "length_ang": 2.358, "bond_order": 0.83, "charge": -0.26}, {"atoms": "Si2–O1", "group": "OH", "length_ang": 1.683, "bond_order": 0.69, "charge": -0.88, "hydrogen_bonds_accepted": 1, "angle_from_the_leaving_atom": 123}, {"atoms": "Si2–O3", "group": "OH₂", "length_ang": 1.995, "bond_order": 0.33, "charge": -0.71, "hydrogen_bonds_accepted": 0, "angle_from_the_leaving_atom": 88}, {"atoms": "Si2–O4", "group": "OH", "length_ang": 1.661, "bond_order": 0.74, "charge": -0.92, "hydrogen_bonds_accepted": 0, "angle_from_the_leaving_atom": 121}, {"atoms": "Si2–O10", "group": "O(O)", "length_ang": 1.764, "bond_order": 0.59, "charge": -0.57, "hydrogen_bonds_accepted": 0, "angle_from_the_leaving_atom": 86}]}, {"point": "saddle 4", "what": "Between the two ends of its descents, Si5–O10 forms, Si2–Si5 breaks, O9–O10 breaks and H15 moves from O3 to O9.", "unstable_mode_per_cm": "456i", "that_mode_mostly_changes": ["O9–O10", "Si5–O10"], "free_energy_at_25_C_kJ_per_mol": {"ωB97M-V": 94.9, "PBE0-D3(BJ)": 79.5, "r²SCAN-D4": 44.4, "LC-ωPBE-D3(BJ)": 117.7, "ωB97M-V in C-PCM": 94.6}, "energy_without_thermal_terms_by_ωB97M-V_kJ_per_mol": 27.4, "centre": "Si2", "centre's_charge": 1.66, "centre's_neighbours": [{"atoms": "Si2–Si5", "group": "Si(Si)(Si)(Si), which leaves", "length_ang": 2.479, "bond_order": 0.6, "charge": -0.22}, {"atoms": "Si2–O1", "group": "OH", "length_ang": 1.657, "bond_order": 0.73, "charge": -0.91, "hydrogen_bonds_accepted": 0, "angle_from_the_leaving_atom": 96}, {"atoms": "Si2–O3", "group": "OH₂", "length_ang": 1.826, "bond_order": 0.46, "charge": -0.72, "hydrogen_bonds_accepted": 0, "angle_from_the_leaving_atom": 162}, {"atoms": "Si2–O4", "group": "OH", "length_ang": 1.673, "bond_order": 0.68, "charge": -0.88, "hydrogen_bonds_accepted": 1, "angle_from_the_leaving_atom": 98}, {"atoms": "Si2–O10", "group": "O(O)", "length_ang": 1.688, "bond_order": 0.7, "charge": -0.58, "hydrogen_bonds_accepted": 0, "angle_from_the_leaving_atom": 71}], "other_changing_bonds": [{"atoms": "Si5–O10", "length_ang": 2.517, "bond_order": 0.16}, {"atoms": "O9–O10", "length_ang": 1.656, "bond_order": 0.78}]}, "the products' complex"], "barrier_at_25_C_kJ_per_mol": {"ωB97M-V": 94.9, "PBE0-D3(BJ)": 79.5, "r²SCAN-D4": 66.4, "LC-ωPBE-D3(BJ)": 117.7, "ωB97M-V in C-PCM": 95.5}}, "net_reaction": {"about": "That bond's reaction with the neutral reagent, between separate molecules in the continuum with no explicit water, each at 1 mol/L but for water, which is pure. The path's own products may differ from these, as by taking up water. Against eight measured equilibria, ωB97M-V's net reactions are 28 kJ/mol (109%) too favourable for the four in which HF replaces a borate's OH, and 6 (47%) off on average for the rest.", "smiles": "OO + O[Si](O)(O)[Si]([SiH3])([SiH3])[SiH3] >> O + O[Si](O)(O)O[Si]([SiH3])([SiH3])[SiH3]", "free_energy_at_25_C_kJ_per_mol": {"ωB97M-V": -507.3, "PBE0-D3(BJ)": -482.0, "r²SCAN-D4": -496.7, "LC-ωPBE-D3(BJ)": -496.0, "CCSD(T)": -516.4, "ωB97M-V in C-PCM": -509.4}, "energy_without_thermal_terms_by_ωB97M-V_kJ_per_mol": -523.3}, "other_saddles_or_held_points": {"about": "These are the structures' own B3LYP-D4 energies, with no thermal terms, above the reactants' complex. None is on the paths above.", "list": [{"between": ["the reactants' complex", "intermediate 2"], "is_a_saddle": true, "energy_kJ_per_mol": 93.0, "changing_bonds_ang": ["Si–O 1.90", "O–H 1.46", "O–H 1.51", "O–H 1.05", "O–H 1.06"]}]}, "starts_in_the_search": 8216, "series": ["Si(OH)₃ bound to a larger piece of Si or SiGe, in which what changes is the group that leaves", "Si(OH)₃–Si(SiH₃)₃ with each etchant"], "structures_ang": {"the separate cluster": ["O 1.055 1.815 1.787", "Si 1.538 0.566 0.826", "O 2.734 1.012 -0.218", "O 2.319 -0.607 1.681", "Si -0.396 -0.183 -0.241", "Si -1.214 1.541 -1.603", "Si 0.163 -2.054 -1.537", "Si -1.985 -0.756 1.384", "H 1.712 2.288 2.324", "H 2.545 1.710 -0.863", "H 1.841 -1.051 2.398", "H -2.403 1.085 -2.370", "H -1.605 2.711 -0.773", "H -0.167 1.972 -2.566", "H 0.697 -3.139 -0.672", "H -1.032 -2.569 -2.256", "H 1.200 -1.695 -2.540", "H -2.375 0.446 2.168", "H -1.422 -1.767 2.318", "H -3.204 -1.325 0.751"], "the reactants' complex": ["O 0.181 -2.595 0.236", "Si -0.909 -1.458 -0.227", "O -2.368 -2.219 -0.333", "O -0.412 -0.882 -1.687", "Si -1.190 0.232 1.363", "Si -3.173 1.410 0.953", "Si -1.293 -0.807 3.461", "Si 0.628 1.711 1.322", "O 2.815 -0.447 -1.931", "O 2.035 -1.404 -2.672", "O 1.836 2.079 -2.501", "O 2.776 -1.730 0.456", "O -0.832 1.571 -2.533", "H 1.126 -2.321 0.328", "H -2.454 -3.002 -0.900", "H -0.657 0.046 -1.986", "H -3.121 2.053 -0.388", "H -3.376 2.474 1.971", "H -4.344 0.494 0.990", "H -1.552 0.189 4.535", "H -2.381 -1.820 3.489", "H -0.007 -1.492 3.759", "H 1.911 0.966 1.236", "H 0.534 2.631 0.162", "H 0.646 2.528 2.565", "H 2.872 -0.857 -1.027", "H 1.108 -1.225 -2.351", "H 2.204 2.279 -3.375", "H 2.203 1.195 -2.266", "H 3.442 -2.432 0.537", "H 2.907 -1.159 1.231", "H -1.274 2.138 -1.882", "H 0.118 1.857 -2.533"], "saddle 1": ["O 1.218 1.053 -1.221", "Si 0.212 0.836 0.109", "O -1.354 1.496 0.059", "O 0.950 2.136 0.979", "Si 0.684 -0.876 1.658", "Si 2.637 -0.314 2.827", "Si -1.016 -1.034 3.261", "Si 1.035 -2.963 0.656", "O -0.581 -0.544 -1.056", "O -1.779 -1.083 -0.468", "O -2.651 2.094 -2.318", "O 1.024 1.007 -3.959", "O -1.321 0.046 -3.288", "H 1.909 1.711 -1.049", "H -1.482 2.254 0.649", "H 0.672 2.258 1.897", "H 3.758 -0.020 1.892", "H 3.079 -1.421 3.720", "H 2.430 0.891 3.677", "H -1.293 0.309 3.842", "H -2.282 -1.544 2.671", "H -0.638 -1.939 4.382", "H 1.973 -2.833 -0.492", "H 1.647 -3.917 1.622", "H -0.224 -3.575 0.157", "H -0.948 -0.256 -2.240", "H -2.252 -0.269 -0.196", "H -2.257 1.931 -1.427", "H -3.604 1.957 -2.207", "H -0.489 0.404 -3.725", "H 1.207 1.002 -2.988", "H 1.638 0.361 -4.342", "H -1.901 0.843 -3.080"], "intermediate 1": ["O 1.136 0.889 -1.323", "Si 0.131 0.757 0.034", "O -1.442 1.400 -0.120", "O 0.786 2.117 0.889", "Si 0.682 -0.691 1.808", "Si 1.063 -2.896 1.119", "Si 2.631 0.046 2.881", "Si -0.995 -0.676 3.441", "O -0.581 -0.735 -0.937", "O -1.762 -1.241 -0.282", "O -2.766 1.657 -2.507", "O 0.916 0.557 -4.018", "O -1.368 -0.386 -3.259", "H 1.848 1.532 -1.188", "H -1.617 2.155 0.462", "H 0.690 2.981 0.456", "H -0.183 -3.592 0.703", "H 1.674 -3.696 2.217", "H 2.011 -2.930 -0.029", "H 3.717 0.326 1.901", "H 2.394 1.291 3.662", "H 3.149 -0.979 3.830", "H -2.269 -1.249 2.929", "H -0.602 -1.457 4.647", "H -1.272 0.719 3.883", "H -1.011 -0.581 -2.262", "H -2.279 -0.420 -0.141", "H -2.315 1.666 -1.625", "H -2.530 2.498 -2.927", "H -0.531 -0.053 -3.731", "H 1.548 -0.104 -4.341", "H 1.113 0.666 -3.053", "H -1.963 0.428 -3.120"], "saddle 2": ["O 0.735 1.865 1.156", "Si 0.597 0.277 1.762", "O 0.225 0.332 3.403", "O 2.249 -0.079 2.017", "Si 0.591 -1.406 -0.036", "Si -1.254 -1.553 -1.459", "Si 2.486 -0.998 -1.358", "Si 0.880 -3.514 0.939", "O -2.197 0.842 1.999", "O -1.028 0.002 1.217", "O -2.976 2.128 -0.207", "O -0.612 2.891 -0.738", "O 0.220 2.014 -3.038", "H 1.615 2.261 1.242", "H -0.717 0.521 3.547", "H 2.585 0.177 2.890", "H -1.022 -2.483 -2.602", "H -2.456 -2.042 -0.731", "H -1.590 -0.225 -2.044", "H 3.747 -1.314 -0.635", "H 2.475 -1.805 -2.612", "H 2.553 0.434 -1.765", "H 0.978 -4.600 -0.076", "H 2.117 -3.562 1.766", "H -0.269 -3.843 1.828", "H -2.776 0.093 2.223", "H -0.294 1.235 -3.308", "H -2.786 1.615 0.629", "H -1.591 2.586 -0.584", "H -0.048 2.467 0.014", "H -0.290 2.521 -1.629", "H -3.284 1.470 -0.850", "H 1.133 1.692 -2.960"], "the products' complex": ["O -3.011 0.762 0.169", "Si -1.428 1.104 0.353", "O -0.727 1.619 -1.043", "O -1.347 2.295 1.453", "Si 0.707 -1.190 0.813", "Si 1.739 -1.082 2.922", "Si 0.015 -3.373 0.289", "Si 2.275 -0.459 -0.782", "O 1.188 3.110 1.843", "O -0.652 -0.239 0.857", "O -1.143 -0.171 -2.996", "O -3.245 -1.341 -1.591", "O 1.338 3.438 -0.884", "H -3.218 -0.003 -0.418", "H -0.804 1.004 -1.825", "H -0.434 2.618 1.685", "H 2.937 -1.964 2.951", "H 0.809 -1.507 4.003", "H 2.173 0.315 3.201", "H -0.843 -3.937 1.366", "H -0.774 -3.361 -0.974", "H 1.195 -4.261 0.108", "H 2.754 0.915 -0.484", "H 3.440 -1.384 -0.713", "H 1.739 -0.491 -2.168", "H 1.748 2.361 2.101", "H -1.879 -0.689 -2.596", "H 0.992 4.308 -1.135", "H -0.403 -0.792 -3.067", "H -3.033 -2.211 -1.213", "H 1.380 3.264 0.885", "H -4.083 -1.468 -2.064", "H 0.594 2.811 -1.045"], "saddle 3": ["O 2.877 0.041 -0.802", "Si 1.344 0.204 -0.137", "O 1.223 0.022 1.574", "O 1.519 1.940 -0.047", "Si -0.637 0.342 -1.451", "Si -1.139 -1.458 -2.860", "Si -2.451 0.745 -0.024", "Si -0.480 2.248 -2.807", "O 2.070 -2.451 0.337", "O 1.067 -1.587 -0.305", "O -1.003 -2.902 0.826", "O -0.358 -1.391 2.769", "O 1.632 2.088 3.261", "H 3.346 0.885 -0.868", "H 1.398 0.829 2.128", "H 0.786 2.417 0.369", "H -2.264 -1.126 -3.778", "H -1.522 -2.685 -2.113", "H 0.038 -1.792 -3.709", "H -3.687 1.116 -0.768", "H -2.126 1.872 0.895", "H -2.771 -0.440 0.816", "H -0.584 3.497 -2.004", "H -1.564 2.287 -3.829", "H 0.817 2.286 -3.537", "H 1.842 -2.379 1.282", "H -0.697 -2.064 2.066", "H -0.723 -3.825 0.923", "H -0.313 -2.472 0.256", "H -1.119 -0.848 3.039", "H 0.370 -0.732 2.220", "H 2.289 2.717 2.923", "H 0.822 2.615 3.357"], "intermediate 2": ["O 2.059 -0.837 -0.146", "Si 0.550 -0.689 0.583", "O -0.102 -1.979 -0.793", "O 0.175 -1.908 1.647", "Si -1.097 0.821 -0.169", "Si -2.976 -0.260 -1.058", "Si -1.799 2.156 1.624", "Si -0.220 2.265 -1.793", "O 2.253 0.283 2.454", "O 1.010 0.569 1.732", "O 0.842 -1.208 4.277", "O 2.651 -0.314 -2.778", "O 0.254 -1.444 -3.306", "H 2.754 -0.404 0.378", "H 0.206 -2.890 -0.652", "H 0.325 -1.700 2.594", "H -2.678 -0.877 -2.378", "H -4.093 0.705 -1.250", "H -3.455 -1.331 -0.143", "H -3.062 2.869 1.280", "H -2.065 1.334 2.835", "H -0.785 3.186 1.972", "H -1.107 3.445 -1.984", "H 1.121 2.761 -1.381", "H -0.078 1.586 -3.108", "H 1.910 -0.208 3.240", "H 1.246 -1.877 4.851", "H 1.117 -0.954 -3.266", "H 0.202 -0.739 4.836", "H 2.733 0.644 -2.900", "H 2.481 -0.440 -1.813", "H -0.401 -0.793 -3.602", "H 0.028 -1.772 -1.781"], "saddle 4": ["O -2.558 -0.152 1.140", "Si -1.226 0.127 0.194", "O -1.991 1.479 -0.768", "O -1.125 -0.816 -1.184", "Si 0.352 -1.143 1.621", "Si 0.791 -0.173 3.700", "Si -0.634 -3.241 2.010", "Si 2.358 -1.505 0.474", "O -0.036 2.729 0.137", "O 0.001 1.171 0.697", "O 1.921 2.121 -1.717", "O 0.372 0.345 -3.274", "O -2.144 1.375 -3.322", "H -3.391 0.256 0.855", "H -1.388 2.273 -0.593", "H -0.885 -1.747 -1.070", "H 1.708 0.990 3.562", "H 1.417 -1.130 4.656", "H -0.472 0.313 4.320", "H -1.830 -3.113 2.886", "H -1.078 -3.855 0.727", "H 0.306 -4.195 2.663", "H 3.327 -2.333 1.245", "H 2.102 -2.203 -0.817", "H 3.024 -0.211 0.156", "H 0.694 2.631 -0.525", "H 2.615 1.614 -1.265", "H -2.229 2.267 -3.696", "H 2.391 2.835 -2.177", "H -0.022 -0.198 -2.560", "H 0.949 0.980 -2.796", "H -1.205 1.099 -3.491", "H -2.112 1.410 -1.788"]}, "run_times": ["search by a learned potential (OrbMol-v2) plus a model of solvation (33 atoms): 902 s on 32 vCPUs (Intel Xeon).", "convergence of saddles, with the descents to their ends, by B3LYP-D4 in C-PCM water, in PySCF, 5 runs (33 atoms): 910 to 1,426 s each on 16 vCPUs (AMD EPYC, Intel Xeon).", "relaxation of the lowest candidates by B3LYP-D4 in C-PCM water, in PySCF, 4 runs (33 atoms): 572 to 954 s each on 16 vCPUs (AMD EPYC).", "vibrations by B3LYP-D4 in C-PCM water, in PySCF, 8 runs (33 atoms): 850 to 1,748 s each on 32 vCPUs (AMD EPYC, Intel Xeon).", "def2-TZVPD single points in PySCF, in four functionals in SMD water, and in ωB97M-V also in C-PCM and a vacuum, 9 runs (33 atoms): 876 to 1,660 s each on 8 vCPUs (AMD EPYC, Intel Xeon).", "search by a learned potential (OrbMol-v2) plus a model of solvation, 3 runs (13 to 21 atoms): 121 to 316 s each on 16 vCPUs (AMD EPYC).", "relaxation of the lowest candidates by B3LYP-D4 in C-PCM water, in PySCF, 2 runs (20 to 21 atoms): 288 to 547 s each on 8 vCPUs (AMD EPYC, Intel Xeon).", "vibrations by B3LYP-D4 in C-PCM water, in PySCF, 2 runs (20 to 21 atoms): 349 to 565 s each on 16 vCPUs (Intel Xeon).", "relaxation of the lowest candidates by B3LYP-D4 in C-PCM water, in PySCF, 3 runs (3 to 13 atoms): 17 to 130 s each on 4 vCPUs (AMD EPYC).", "vibrations by B3LYP-D4 in C-PCM water, in PySCF, 3 runs (3 to 13 atoms): 7 to 184 s each on 4 vCPUs (AMD EPYC, Intel Xeon).", "search by a learned potential (OrbMol-v2) plus a model of solvation, 2 runs (3 to 4 atoms): 10 to 60 s each on 4 vCPUs (AMD EPYC).", "def2-TZVPD single points in PySCF, in four functionals in SMD water, and in ωB97M-V also in C-PCM and a vacuum, 5 runs (3 to 21 atoms): 18 to 1,109 s each on 4 vCPUs (AMD EPYC, Intel Xeon)."]}